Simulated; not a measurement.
{"formula": "SrLaGe4", "space_group": "I-4m2", "property": "electric field gradients and quadrupole couplings", "method": {"name": "r²SCAN", "program": "dft", "known_error": "In our tests on 74 crystals, 83 quadrupole couplings of various elements lay typically 10% from the measured ones, and within 25% four times in five, though small ones can be far off."}, "notes": ["The gradients are for atoms at rest. Vzz is the tensor's principal value of largest size. A coupling is the size of eQVzz/h, for the isotope's tabulated quadrupole moment Q (Stone, IAEA, INDC(NDS)-0833, 2021). A site's number counts its element's sites in the structure's order."], "caution": "Some of these results are doubtful; see the notes after them.", "values": {"sites": {"Sr": {"Vzz_1e21_V_per_m2": -1.32, "asymmetry": 0.0, "isotope": "87Sr", "quadrupole_coupling_size_MHz": 9.77, "highest_NQR_line_MHz": 1.63}, "La": {"Vzz_1e21_V_per_m2": -2.68, "asymmetry": 0.0, "Vzz_axis": "along c", "isotope": "139La", "quadrupole_coupling_size_MHz": 13.4, "highest_NQR_line_MHz": 2.86}, "Ge1": {"Vzz_1e21_V_per_m2": -12.0, "asymmetry": 0.72, "isotope": "73Ge", "quadrupole_coupling_size_MHz": 56.7, "highest_NQR_line_MHz": 9.04}, "Ge2": {"Vzz_1e21_V_per_m2": -9.41, "asymmetry": 1.0, "isotope": "73Ge", "quadrupole_coupling_size_MHz": 44.6, "highest_NQR_line_MHz": 6.8}}}, "structure": {"cell": {"a": 4.583, "c": 14.127}, "sites": [["Sr", "2a", 0, 0, 0], ["La", "2c", 0, 0.5, 0.25], ["Ge", "4e", 0, 0, 0.4128], ["Ge", "4f", 0, 0.5, 0.6653]], "relaxed_in": "r²SCAN", "starting_structure": "a calculated one from the Open Quantum Materials Database"}, "ground_state": {"method": "r²SCAN", "program": "dft", "energy_above_hull_meV_per_atom": 22, "magnetic_order": "none"}, "notes_on_the_results": {"notes": ["At Sr, Ge1 and Ge2, a coarser mesh of k-points may change the gradient by up to a quarter, or by 0.04 × 10²¹ V/m² where it is small.", "Where the asymmetry is near 1, Vzz's sign and axis say little."]}, "run_times": {"this_property": ["r²SCAN single point with electric field gradients (6 atoms, 2,700 k-points): 18 s on 16 vCPUs (AMD EPYC).", "r²SCAN single point with electric field gradients (6 atoms, 1,200 k-points): 20 s on 4 vCPUs (AMD EPYC).", "Together these used 6.1 vCPU-minutes."]}}